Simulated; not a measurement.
{"formula": "As2S3", "space_group": "R-3m", "property": "relaxed structure and formation energy", "method": {"name": "r²SCAN+rVV10", "program": "dft", "known_error": "On layered crystals in our tests, it missed measured formation enthalpies by 0.08 eV per atom and volumes by 1.9% on average. Its competing phases and elements may have used any of our builds. Put on one zero, their energies agreed within 0.13 meV per atom in nine of ten, but about one magnetic run in fifty ended in another state."}, "notes": ["A learned potential took the relaxation's first steps, and DFT finished it. No distortion of lower symmetry was looked for, except any that an order of spins or orbitals brings, so the crystal may be unstable against one.", "The hull is built from a list of measured and predicted phases of these elements, in the same method. Most of those were relaxed by a learned potential and then loosely by DFT, which in a few left the potential's cell as it was.", "A label such as S1 counts that element's sites, in the structure's order.", "The formation energy is relative to grey As and orthorhombic S₈."], "caution": "Some of these results are doubtful; see the notes after them.", "structure": {"cell": {"a": 3.609, "c": 27.071}, "sites": [["As", "6c", 0, 0, 0.3955], ["S", "3a", 0, 0, 0], ["S", "6c", 0, 0, 0.2211]], "relaxed_in": "r²SCAN+rVV10", "before_relaxation": {"source": "a calculated one from the Open Quantum Materials Database", "space_group": "R-3m", "cell": {"a": 3.639, "c": 28.296}, "sites": [["As", "6c", 0, 0, 0.3932], ["S", "3a", 0, 0, 0], ["S", "6c", 0, 0, 0.2255]]}}, "values": {"formation_energy_eV_per_atom": -0.072, "energy_above_hull_meV_per_atom": 100, "cohesive_energy_eV_per_atom": 3.14, "band_gap_eV": 0.94, "gap_is_direct": false, "least_direct_gap_eV": 0.99, "density_g_per_cm3": 4.01, "volume_Å3_per_atom": 20.36, "magnetic_order": "none", "dimensions_of_bonding": 2, "is_polar": false, "nearest_neighbours_Å": {"As–S": 2.48}, "neighbours": {"As": "6 S (3 at 2.48 and 3 at 2.68 Å) [AsS₆ octahedron, angles 85 to 93°]", "S1": "6 As at 2.68 Å", "S2": "3 As at 2.48 Å"}, "lowest_mixture_of_other_formulas": [{"formula": "As4S5", "space_group": "P2_1/m", "share_of_atoms": 0.6, "formation_energy_eV_per_atom": -0.159, "structure_is_from": "the Materials Project"}, {"formula": "AsS2", "space_group": "P2_1", "share_of_atoms": 0.4, "formation_energy_eV_per_atom": -0.125, "structure_is_from": "the Materials Project"}], "energy_above_that_mixture_meV_per_atom": 74}, "measured": ["Measured on As2S3 (phase not stated): band gap 2.5 eV (single crystal, indirect, optical absorption).", "Measured on As2S3 (monoclinic, P21/c): band gap 2.5 eV.", "Measured on As2S3 (phase not stated): band gap 2.44 eV.", "Measured on As2S3 (phase not stated): cohesive energy 3.32 eV per atom (heats of formation).", "Measured on As2S3 (orpiment, P21/c): density 3.5 g/cm³ (specific gravity).", "Measured on As2S3 (orpiment, P21/c): density 3.49 g/cm³ (from X-ray cell).", "Measured on As2S3 (auripigment (orpiment), P21/c): density 3.49 g/cm³.", "Measured on As2S3 (P21/c): formation enthalpy -91.61 kJ/mol (298 K, fluorine bomb calorimetry).", "Measured on As2S3 (phase not stated): formation enthalpy -20 kcal/mol, or -0.173 eV/atom (298 K).", "Measured on As2S3 (amorphous): formation enthalpy -66.9 kJ/mol (298.15 K).", "Measured on As2S3 (phase not stated): smallest direct gap 2.9 eV (single crystal, optical absorption and reflectivity).", "Measured on As2S3 (phase not stated): smallest direct gap 2.9 eV (single crystal, 10 K, strong direct-transition edge, optical absorption).", "Measured on As2S3 (P21/c): volume 23.14 Å³/atom (diffraction).", "Measured on As2S3 (P21/c): volume 23.38 Å³/atom (diffraction)."], "notes_on_the_results": {"notes": ["Through its 6 S, As shares edges with 9 As, and corners with 3 As (As–S–As 180°).", "The strongest bonds, judged by their lengths, form layers, and the shortest contact between those is S–S at 3.61 Å.", "The crystal lies 100 meV per atom above another structure of this formula, a measured one (COD 9008211) in space group P2_1/c. That structure has a formation energy of −0.172 eV per atom and 23.6 Å³ per atom, and is listed with 20 atoms in its primitive cell. On its own mesh of k-points, that structure's gap is 2.1 eV in r²SCAN+rVV10.", "No moments survive from a start with parallel spins.", "The band gap is indirect, from a point near k = (0.2, 0, 1.25) to Γ. The least direct gap lies at Γ. Here k is in the reciprocal axes of the conventional cell.", "At its size, the gap in r²SCAN+rVV10 is typically 20 to 40% too narrow, by our tests, and can be under half the real one."]}, "run_times": {"relaxation_and_ground_state": ["The learned potential PET-MAD, first guess at the structure, which DFT may not use (5 atoms): 13 s on 4 vCPUs (AMD EPYC).", "r²SCAN+rVV10 single point (5 atoms, 100 k-points, spin-polarised): 5 s on 4 vCPUs (AMD EPYC).", "r²SCAN+rVV10 relaxation, 3 runs (5 atoms): from 7 s (432 k-points, 2 steps) to 9 s (100 k-points, 7 steps) on 4 vCPUs (AMD EPYC), summing to 24 s.", "r²SCAN+rVV10 single point with band energies, 3 runs (5 atoms, 338 k-points): from 6 s (bands at 31 k-points) to 9 s (bands at 145 k-points) on 4 vCPUs (AMD EPYC), summing to 22 s.", "Together these used 4.3 vCPU-minutes."]}}